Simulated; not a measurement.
{"formula": "Gd2Zr2O7", "space_group": "C2/m", "property": "electric field gradients and quadrupole couplings", "method": {"name": "r²SCAN", "program": "dft", "known_error": "In our tests on 74 crystals, none a known magnet or with a U, 83 quadrupole couplings lay typically 10% from the measured ones, but small ones can be far off, and in four salts with nearly degenerate d orbitals Fe's Mössbauer splittings were mostly 1.6 to 3 times too large."}, "notes": ["The gradients are for atoms at rest. Vzz is the tensor's principal value of largest size. A coupling is the size of eQVzz/h, for the isotope's tabulated quadrupole moment Q (Stone, IAEA, INDC(NDS)-0833, 2021). A site's number counts its element's sites in the structure's order.", "Spin–orbit coupling is left out, which can move the gradients at and beside Gd. In our tests it moved some heavy elements' by next to nothing, and Bi's in Bi₂Se₃ by over half.", "The gradient at Gd is less sure than the known error says: in our tests on three metals, Gd's was 0.4 to 1.6 times the measured one.", "The gradients are those of the magnetic state, whose order, uneven filling of the orbitals or slight distortion can give a site a gradient or an asymmetry that the structure's symmetry forbids. Where it makes a site's atoms differ, the largest is given. An NQR line leaves out the hyperfine field of that order, which would split it.", "The remaining notes are on the crystal's structure and ground state.", "The gap in r²SCAN is typically 20 to 30% too narrow, by our tests.", "r²SCAN can choose the wrong magnetic order, or give one to a crystal that really has none."], "caution": "Some of these results are doubtful; see the notes after them.", "values": {"sites": {"Gd": {"Vzz_1e21_V_per_m2": -14.7, "asymmetry": 0.34, "isotope": "155Gd", "quadrupole_coupling_size_MHz": 451, "highest_NQR_line_MHz": 229}, "Zr": {"Vzz_1e21_V_per_m2": -3.42, "asymmetry": 0.93, "isotope": "91Zr", "quadrupole_coupling_size_MHz": 14.6, "highest_NQR_line_MHz": 3.89}, "O1": {"Vzz_1e21_V_per_m2": -1.52, "asymmetry": 0.58, "Vzz_axis": "towards a neighbouring Zr", "isotope": "17O", "quadrupole_coupling_size_MHz": 0.939, "highest_NQR_line_MHz": 0.266}, "O2": {"Vzz_1e21_V_per_m2": -0.52, "asymmetry": 0.71, "Vzz_axis": "at 69° to its shortest bond (to Zr)", "isotope": "17O", "quadrupole_coupling_size_MHz": 0.319, "highest_NQR_line_MHz": 0.089}, "O3": {"Vzz_1e21_V_per_m2": 1.35, "asymmetry": 0.07, "Vzz_axis": "at 75° to its shortest bond (to Zr)", "isotope": "17O", "quadrupole_coupling_size_MHz": 0.836, "highest_NQR_line_MHz": 0.251}}}, "structure": {"cell": {"a": 7.002, "b": 9.578, "c": 5.59, "beta": 99.97}, "sites": [["Gd", "4g", 0, 0.3083, 0], ["Zr", "4i", 0.256, 0, 0.4012], ["O", "2c", 0, 0, 0.5], ["O", "4i", 0.4423, 0, 0.7279], ["O", "8j", 0.2327, 0.1719, 0.2023]], "relaxed_in": "r²SCAN", "starting_structure": "a calculated one from the Alexandria database"}, "ground_state": {"method": "r²SCAN", "program": "dft", "energy_above_hull_meV_per_atom": 117, "magnetic_order": "antiferromagnetic"}, "notes_on_the_results": {"notes": ["By Löwdin's projections, O1's p orbital along the axis of Vzz holds 1.62 electrons, and the two across it 1.68 each on average; O2's p orbital along the axis of Vzz holds 1.70 electrons, and the two across it 1.67 each on average; O3's p orbital along the axis of Vzz holds 1.68 electrons, and the two across it 1.65 each on average. These counts move charge from anions to cations, so they compare only between sites with like neighbours, and to about 0.03 electron. In our tests an imbalance of under 0.2 electron followed the gradient poorly.", "Where the asymmetry is near 1, Vzz's sign and axis say little.", "The remaining notes are on the crystal's structure and ground state.", "Another structure of this formula, one from the Materials Project in space group Fd-3m, lies 99 meV per atom below the crystal."]}, "run_times": {"this_property": ["r²SCAN single point with electric field gradients (11 atoms, 240 k-points, spin-polarised): 33 s on 16 vCPUs (AMD EPYC).", "r²SCAN single point (11 atoms, 240 k-points, spin-polarised): 44 s on 16 vCPUs (AMD EPYC).", "Together these used 21 vCPU-minutes."]}}